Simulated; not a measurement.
{"formula": "La7As5P", "space_group": "Cmcm", "property": "relaxed structure and formation energy", "method": {"name": "r²SCAN+rVV10", "program": "dft", "known_error": "On compounds with a large volume per atom in our tests, it missed measured formation enthalpies by 0.06 eV per atom and volumes by 1.7% on average. Its competing phases and elements may have used any of our builds. Put on one zero, their energies agreed within 0.13 meV per atom in nine of ten, but about one magnetic run in fifty ended in another state."}, "notes": ["A learned potential took the relaxation's first steps, and DFT finished it. No distortion of lower symmetry was looked for, except any that an order of spins or orbitals brings, so the crystal may be unstable against one.", "The hull is built from a list of measured and predicted phases of these elements, in the same method. Most of those were relaxed by a learned potential and then loosely by DFT, which in a few left the potential's cell as it was.", "The states at the Fermi level are averaged over about 0.1 eV.", "A label such as La1 counts that element's sites, in the structure's order.", "The formation energy is relative to double hcp La, grey As and black P (measured enthalpies usually start from red P or else from white P, which lies higher).", "Our list of phases has no other structure of this formula, so none was compared.", "r²SCAN+rVV10 can give a metal moments that are too large, or that the real one lacks, and can choose the wrong order."], "caution": "Some of these results are doubtful; see the notes after them.", "values": {"formation_energy_eV_per_atom": -1.658, "energy_above_hull_meV_per_atom": 35, "cohesive_energy_eV_per_atom": 5.39, "band_gap_eV": 0.0, "states_at_fermi_level_per_eV_per_atom": 0.39, "unenhanced_sommerfeld_coefficient_mJ_per_K2_per_mol_of_atoms": 0.93, "density_g_per_cm3": 5.88, "volume_Å3_per_atom": 29.93, "magnetic_order": "ferromagnetic", "kind_of_order_is_decided_in_this_method": false, "net_moment_μB_per_formula_unit": 0.88, "dimensions_of_bonding": 3, "is_polar": false, "nearest_neighbours_Å": {"La–As": 2.93, "La–P": 3.01}, "neighbours": {"La1": "2 As at 2.97 Å and 2 P at 3.01 Å [LaAs₂P₂ tetrahedron, angles 91 to 122°]", "La2": "5 As (1 at 2.98, 2 at 3.04 and 2 at 3.06 Å) and 1 P at 3.96 Å [LaAs₅P octahedron, uneven bonds]", "La3": "3 As (1 at 2.93 and 2 at 3.02 Å), 2 P at 3.24 Å and 1 La at 3.55 Å", "La4": "6 As (2 at 3.06, 2 at 3.07 and 2 at 3.09 Å) [LaAs₆ octahedron]", "As1, As2 and As3": "6 La at 2.93 to 3.09 Å", "P": "8 La (2 at 3.01, 4 at 3.24 and 2 at 3.96 Å)"}, "lowest_mixture_of_other_formulas": [{"formula": "LaAs", "space_group": "Fm-3m", "share_of_atoms": 0.739, "formation_energy_eV_per_atom": -1.834, "structure_is_from": "the Materials Project"}, {"formula": "La7AsP5", "space_group": "Cmcm", "share_of_atoms": 0.2, "formation_energy_eV_per_atom": -1.694, "structure_is_from": "Alexandria"}, {"formula": "La", "share_of_atoms": 0.061}], "energy_above_that_mixture_meV_per_atom": 35}, "structure": {"cell": {"a": 4.301, "b": 14.287, "c": 25.331}, "sites": [["La", "4c", 0, 0.4486, 0.25], ["La", "8f", 0, 0.0863, 0.6069], ["La", "8f", 0, 0.1855, 0.1799], ["La", "8f", 0, 0.3621, 0.536], ["As", "4a", 0, 0, 0], ["As", "8f", 0, 0.2741, 0.0755], ["As", "8f", 0, 0.4512, 0.6471], ["P", "4c", 0, 0.8013, 0.25]], "relaxed_in": "r²SCAN+rVV10", "before_relaxation": {"source": "a calculated one from the Alexandria database", "space_group": "Cmcm", "cell": {"a": 4.308, "b": 14.356, "c": 25.372}, "sites": [["La", "4c", 0, 0.4451, 0.25], ["La", "8f", 0, 0.0864, 0.6069], ["La", "8f", 0, 0.1858, 0.1795], ["La", "8f", 0, 0.3625, 0.536], ["As", "4a", 0, 0, 0], ["As", "8f", 0, 0.274, 0.0754], ["As", "8f", 0, 0.4515, 0.6478], ["P", "4c", 0, 0.8002, 0.25]]}}, "notes_on_the_results": {"notes": ["Through its 2 to 6 As and 0 to 2 P, each La shares edges with 6 to 12 La, and corners with 6 to 12 La (La–P/As–La 91 to 180°).", "The magnetic order is undecided, since a rougher run with opposed spins, which are slight within the atomic spheres, ended near or below parallel spins and wasn't followed up."]}, "run_times": {"relaxation_and_ground_state": ["The learned potential PET-MAD, first guess at the structure, which DFT may not use (26 atoms): 14 s on 4 vCPUs (AMD EPYC).", "r²SCAN+rVV10 single point, 14 runs: from 23 s (26 atoms, 54 k-points, light settings) to 2.6 min (52 atoms, 48 k-points, spin-polarised, light settings) on 16 vCPUs, summing to 13 min.", "r²SCAN+rVV10 relaxation, 2 runs (26 atoms, 48 k-points): 35 s (7 steps) and 59 s (spin-polarised, 6 steps) on 16 vCPUs (Intel Xeon).", "r²SCAN+rVV10 single point with band energies (26 atoms, 160 k-points, bands at 86 k-points, spin-polarised): 3.5 min on 16 vCPUs (Intel Xeon).", "Together these used 4.8 vCPU-hours."]}}